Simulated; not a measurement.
{"formula": "Tb2Ti2O5S2", "space_group": "I4/mmm", "property": "point defect", "of": {"defect": "Ho on Tb's site"}, "method": {"name": "r²SCAN supercell at one k-point, searched from several starting structures in PBEsol, corrected for its size, and set against HSE06's band edges, with the 4f electrons of Ho held in the core, as many as Ho³⁺ has", "program": "VASP 6.6.1, with our DFT code for the band edges and the permittivity, and pydefect 0.10.1 for the correction", "known_error": "This sort of defect wasn't checked systematically, but donors' levels deeper than 0.1 eV were 0.4 eV from measured ones on average, and anion vacancies' 0.6 eV; any level at which the 4f shell of Ho gains or loses an electron is missing, and so is any charge that needs one; formation energies were 0.5 eV off for Schottky and Frenkel pairs, nearly all in halides, and a like calculation of neutral oxygen vacancies was 0.8 eV off."}, "notes": ["Charges from +2 to −2 were calculated, in a supercell of 99 atoms whose images lie 11.3 Å apart. There, at one mean-value k-point, away from Γ, VASP relaxed 16 defect structures with PBEsol, and then, with r²SCAN, the best at each charge that the defect held. A relaxation stops, often at its first step in the second functional, once it is predicted to gain under 4 meV more in the first or 8 meV in the second, and that gain is counted. One that runs out of steps may have up to 50 meV left. The size correction (after Kumagai and Oba) uses a static permittivity of 24 to 42 by axis.", "Aligned by the mean electrostatic potential, HSE06's valence-band top lies 0.34 eV below r²SCAN's, and its conduction-band bottom 0.47 eV above r²SCAN's, whose gap is 1.08 eV with the supercell's settings. The 4f electrons of Tb are held in the core, so any band edge, level or trapping that they would bring is left out. Unless it is said below, a deep level stays put while those edges move, so its depth changes by that edge's shift.", "The competing phases have Tb only as trivalent, so a real phase with another valence could raise the defect's least cost.", "The 4f electrons of Ho are held in the core, so any band edge, level or trapping that they would bring is left out.", "O₂ is taken as no richer than at 1000 K and 1 bar, and all else is at 0 K.", "An electron that might trap itself beside it wasn't sought. Only the nearest neighbours are listed, so longer bonds may be left out.", "The remaining notes are on the crystal's structure and ground state.", "Tb is calculated as trivalent, with its 4f electrons held in the core, so their moment and levels are left out. Its PAW file is pslibrary's, regenerated with an added f projector that was set by agreement with VASP.", "Tb's filled 4f level can really lie above the anions' bands, and narrow the gap greatly."], "caution": "Some of these results are doubtful; see the notes after them.", "values": {"host_band_gap_eV": 1.89, "stable_charges": [0], "transition_levels": [], "formation_energy_with_fermi_level_at_valence_band_top_eV": {"0": 0.05}, "formation_energy_with_fermi_level_in_mid_gap_eV": 0.05, "growth_for_these_energies": {"favours_the_defect": "most", "chemical_potentials_from_elements_at_0_K_eV": {"Ho": -4.13, "Tb": -4.12}, "in_equilibrium_with": ["solid Ho₂Ti₂O₅S₂ (structure by analogy)"]}}, "structure": {"cell": {"a": 3.778, "c": 22.951}, "sites": [["Tb", "4e", 0, 0, 0.3339], ["Ti", "4e", 0, 0, 0.0783], ["O", "2a", 0, 0, 0], ["O", "8g", 0, 0.5, 0.099], ["S", "4e", 0, 0, 0.2046]], "relaxed_in": "r²SCAN", "starting_structure": "a measured one from the Crystallography Open Database"}, "ground_state": {"method": "r²SCAN", "program": "our DFT code", "energy_above_hull_meV_per_atom": 0, "magnetic_order_without_4f_moments": "none"}, "notes_on_the_results": {"notes": ["The defect is neutral at every Fermi level, with no level in the gap.", "At a charge of 0, it has 4 O at 2.41 Å and 5 S at 2.80 to 2.98 Å, where Tb had 4 O at 2.44 Å and 5 S at 2.81 to 2.97 Å.", "With the Fermi level at the valence-band top, the formation energy is 3.27 eV at a charge of +2. By these runs that charge is never stable, and in a larger cell the defect may not keep it.", "The remaining notes are on the crystal's structure and ground state.", "At its size, the gap in r²SCAN is typically 20 to 40% too narrow, by our tests, and can be under half the real one."]}, "run_times": {"this_property": ["Our DFT code, r²SCAN single point (11 atoms, 72 k-points): 11 s on 4 vCPUs (AMD EPYC).", "Our DFT code, HSE06 single point with band energies (11 atoms, 147 k-points, bands at 1 k-point): 84 s on 16 vCPUs (AMD EPYC).", "Our DFT code, r²SCAN single point with band energies (11 atoms, 144 k-points, bands at 4 k-points): 11 s on 4 vCPUs (AMD EPYC).", "Our DFT code, r²SCAN DFPT Γ-point phonons, permittivity and Born charges with their ground state (11 atoms, 128 k-points, 512-point k-mesh for the field's response in a reduced basis, 1,536-point k-mesh for the sum of the electric susceptibility): 8.1 min on 16 vCPUs (AMD EPYC).", "pydefect, finite-size charge corrections, 18 runs: 2 to 7 s each on 4 vCPUs (AMD EPYC), summing to 54 s.", "Its runs, timed or not, include those on the perfect crystal, and any on an element, but not those behind its hull of competing phases."]}}